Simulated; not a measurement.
{"formula": "La3MgCu3", "space_group": "Cmcm", "property": "relaxed structure and formation energy", "method": {"name": "r²SCAN", "program": "dft", "known_error": "On alloys and other crystals with few anions or none in our tests, it missed measured formation enthalpies by 0.05 eV per atom and volumes by 1.5% on average. Its competing phases and elements may have used any of our builds. Put on one zero, their energies agreed within 0.13 meV per atom in nine of ten, but about one magnetic run in fifty ended in another state."}, "notes": ["A learned potential took the relaxation's first steps, and DFT finished it. No distortion of lower symmetry was looked for, except any that an order of spins or orbitals brings, so the crystal may be unstable against one.", "The hull is built from a list of measured and predicted phases of these elements, in the same method. Most of those were relaxed by a learned potential and then loosely by DFT, which in a few left the potential's cell as it was.", "In our tests the cohesive energies of 22 transition metals missed by 0.4 eV per atom on average, and a compound carries its elements' errors in proportion.", "The states at the Fermi level are averaged over about 0.1 eV.", "A label such as La1 counts that element's sites, in the structure's order.", "The formation energy is relative to double hcp La, hcp Mg and fcc Cu.", "Our list of phases has no other structure of this formula, so none was compared."], "structure": {"cell": {"a": 4.664, "b": 10.118, "c": 14.338}, "sites": [["La", "4c", 0, 0.0266, 0.25], ["La", "8f", 0, 0.3089, 0.1046], ["Mg", "4a", 0, 0, 0], ["Cu", "4c", 0, 0.7289, 0.25], ["Cu", "8f", 0, 0.3961, 0.5996]], "relaxed_in": "r²SCAN", "before_relaxation": {"source": "a calculated one from the Alexandria database", "space_group": "Cmcm", "cell": {"a": 4.572, "b": 10.41, "c": 14.342}, "sites": [["La", "4c", 0, 0.0249, 0.25], ["La", "8f", 0, 0.3047, 0.1046], ["Mg", "4a", 0, 0, 0], ["Cu", "4c", 0, 0.7293, 0.25], ["Cu", "8f", 0, 0.402, 0.5988]]}}, "values": {"formation_energy_eV_per_atom": -0.136, "energy_above_hull_meV_per_atom": 36, "cohesive_energy_eV_per_atom": 3.73, "band_gap_eV": 0.0, "states_at_fermi_level_per_eV_per_atom": 0.77, "unenhanced_sommerfeld_coefficient_mJ_per_K2_per_mol_of_atoms": 1.82, "density_g_per_cm3": 6.2, "volume_Å3_per_atom": 24.17, "magnetic_order": "none", "dimensions_of_bonding": 3, "is_polar": false, "nearest_neighbours_Å": {"Cu–Cu": 2.5, "Mg–Cu": 2.93, "La–Cu": 2.99}, "neighbours": {"La1": "7 Cu (1 at 3.01, 2 at 3.10 and 4 at 3.27 Å), 6 La (2 at 3.54 and 4 at 3.83 Å) and 2 Mg at 3.59 Å", "La2": "6 Cu at 2.99 to 3.23 Å, 3 Mg (2 at 3.38 and 1 at 3.47 Å) and 5 La (1 at 3.54, 2 at 3.83 and 2 at 3.98 Å)", "Mg": "4 Cu at 2.93 Å and 8 La (4 at 3.38, 2 at 3.47 and 2 at 3.59 Å)", "Cu1": "2 Cu at 2.50 Å (119° apart) and 7 La (1 at 3.01, 2 at 3.10 and 4 at 3.23 Å)", "Cu2": "1 Cu at 2.50 Å, 2 Mg at 2.93 Å and 6 La at 2.99 to 3.27 Å"}, "lowest_mixture_of_other_formulas": [{"formula": "La2MgCu2", "space_group": "P4/mbm", "share_of_atoms": 0.714, "formation_energy_eV_per_atom": -0.175, "structure_is_from": "the Materials Project"}, {"formula": "LaCu", "space_group": "Pnma", "share_of_atoms": 0.286, "formation_energy_eV_per_atom": -0.162, "structure_is_from": "the Materials Project"}], "energy_above_that_mixture_meV_per_atom": 36}, "notes_on_the_results": {"notes": ["The relaxed crystal is itself among the listed phases, one from Alexandria.", "No lower state came from starting with parallel or opposed spins. The first, coarse run had moments, which died in the relaxation."]}, "run_times": {"relaxation_and_ground_state": ["The learned potential PET-MAD, first guess at the structure, which DFT may not use (14 atoms): 15 s on 4 vCPUs (AMD EPYC).", "r²SCAN single point, 8 runs (14 atoms): from 20 s (96 k-points, light settings) to 78 s (96 k-points, spin-polarised, light settings) on 4 vCPUs (AMD EPYC), summing to 7.8 min.", "r²SCAN single point, 3 runs: from 15 s (14 atoms, 288 k-points) to 60 s (28 atoms, 48 k-points, spin-polarised, light settings) on 16 vCPUs (AMD EPYC), summing to 2.0 min.", "r²SCAN relaxation, 2 runs (14 atoms, 120 k-points, spin-polarised): 66 s (7 steps) and 75 s (6 steps) on 16 vCPUs (AMD EPYC).", "r²SCAN single point with band energies (14 atoms, 180 k-points, bands at 147 k-points): 25 s on 16 vCPUs (AMD EPYC).", "Together these used 1.8 vCPU-hours."]}}